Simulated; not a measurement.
{"formula": "Ba5Ag6", "space_group": "Cmmm", "property": "plasma frequency and Fermi velocity", "method": {"name": "r²SCAN", "program": "The DFT code and BoltzTraP2 26.3.1", "known_error": "In our tests on 28 metals, its plasma frequencies missed the measured ones by 13% in the median and were mostly too high, most of all in the magnets Fe and FeSn, at 1.7 and 2.6 times the measured."}, "notes": ["BoltzTraP2 interpolated the bands from 1750 irreducible k-points. The sums over the Fermi surface are at 300 K, without spin–orbit coupling. The plasma frequency is Drude's, unscreened. All electrons are taken to have one mean free path λ, which isn't calculated. Correlations that make electrons heavier are left out."], "structure": {"cell": {"a": 4.855, "b": 34.224, "c": 4.615}, "sites": [["Ba", "2a", 0, 0, 0], ["Ba", "4i", 0, 0.3869, 0], ["Ba", "4j", 0, 0.1981, 0.5], ["Ag", "4i", 0, 0.2743, 0], ["Ag", "4j", 0, 0.0852, 0.5], ["Ag", "4j", 0, 0.4595, 0.5]], "relaxed_in": "r²SCAN", "starting_structure": "a calculated one from the Alexandria database"}, "values": {"plasma_frequency_eV": 2.76, "rms_fermi_velocity_1e5_m_per_s": 4.09, "resistivity_times_mean_free_path_1e-16_ohm_m2": 29.1, "lowest_plasma_frequency_eV": 2.11, "highest_plasma_frequency_eV": 3.3, "resistivity_times_mean_free_path_along_best_axis_1e-16_ohm_m2": 22.4, "resistivity_times_mean_free_path_along_worst_axis_1e-16_ohm_m2": 46.6}, "ground_state": {"method": "r²SCAN", "program": "dft", "energy_above_hull_meV_per_atom": 10, "magnetic_order": "none"}, "notes_on_the_results": {"notes": ["The plasma frequency is 3.30 eV along a, 2.75 along c and 2.11 along b, with a root mean square of 2.76. On their own k-mesh, these sums have 0.61 states per eV and atom at the Fermi level.", "The resistivity times λ is 22.4 × 10⁻¹⁶ Ω m² along a, 27.1 along c and 46.6 along b, with a harmonic mean of 29.1."]}, "run_times": {"this_property": ["r²SCAN single point with band energies, 10 runs (11 atoms, 128 k-points): from 13 s (bands at 48 k-points) to 53 s (bands at 875 k-points) on 16 vCPUs (AMD EPYC), summing to 6.7 min.", "BoltzTraP2, band interpolation and Boltzmann transport, 5 runs (11 atoms, 8 bands): from 3 s (48 irreducible k-points) to 20 s (1,750 irreducible k-points) on 4 vCPUs (AMD EPYC), summing to 38 s.", "Together these used 1.8 vCPU-hours."]}}